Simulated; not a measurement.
{"formula": "V8Mo", "space_group": "I4/mmm", "property": "relaxed structure and formation energy", "method": {"name": "r²SCAN", "program": "dft", "known_error": "On magnetic metals in our tests, it missed measured formation enthalpies by 0.08 eV per atom and volumes by 2% on average. Its competing phases and elements may have used one too. Put on one zero, their energies agreed within 0.13 meV per atom in nine of ten, but about one magnetic run in fifty ended in another state."}, "notes": ["A learned potential took the relaxation's first steps, and DFT finished it. No distortion of lower symmetry was looked for, except any that an order of spins or orbitals brings, so the crystal may be unstable against one.", "The hull is built from a list of measured and predicted phases of these elements, in the same method. Most of those were relaxed by a learned potential and then loosely by DFT, which in a few left the potential's cell as it was.", "In our tests the cohesive energies of 22 transition metals missed by 0.4 eV per atom on average, and a compound carries its elements' errors in proportion.", "The states at the Fermi level are averaged over about 0.1 eV.", "A label such as V1 counts that element's sites, in the structure's order.", "The formation energy is relative to bcc V and bcc Mo.", "Our list of phases has no other structure of this formula, so none was compared."], "caution": "Some of these results are doubtful; see the notes after them.", "structure": {"cell": {"a": 9.03, "c": 3.006}, "sites": [["V", "8h", 0.3322, 0.3322, 0], ["V", "8i", 0.3365, 0, 0], ["Mo", "2a", 0, 0, 0]], "relaxed_in": "r²SCAN", "before_relaxation": {"source": "a calculated one from the Alexandria database", "space_group": "I4/mmm", "cell": {"a": 9.047, "c": 3.018}, "sites": [["V", "8h", 0.3314, 0.3314, 0], ["V", "8i", 0.3375, 0, 0], ["Mo", "2a", 0, 0, 0]]}}, "values": {"formation_energy_eV_per_atom": -0.036, "energy_above_hull_meV_per_atom": 14, "cohesive_energy_eV_per_atom": 4.81, "band_gap_eV": 0.0, "states_at_fermi_level_per_eV_per_atom": 1.32, "unenhanced_sommerfeld_coefficient_mJ_per_K2_per_mol_of_atoms": 3.1, "density_g_per_cm3": 6.82, "volume_Å3_per_atom": 13.62, "magnetic_order": "antiferromagnetic", "kind_of_order_is_decided_in_this_method": false, "net_moment_μB_per_formula_unit": 0.0, "dimensions_of_bonding": 3, "is_polar": false, "nearest_neighbours_Å": {"V–V": 2.57, "V–Mo": 2.62}, "neighbours": {"V1": "12 V (6 at 2.58 to 2.62 and 6 at 3.00 to 3.03 Å) and 2 Mo at 2.62 Å", "V2": "13 V (8 at 2.57 to 2.62 and 5 at 2.95 to 3.01 Å) and 1 Mo at 3.04 Å", "Mo": "12 V (8 at 2.62 and 4 at 3.04 Å) and 2 Mo at 3.01 Å"}, "lowest_mixture_of_other_formulas": [{"formula": "V14Mo", "space_group": "P-1", "share_of_atoms": 0.867, "formation_energy_eV_per_atom": -0.04, "structure_is_from": "our own calculations"}, {"formula": "V3Mo2", "space_group": "R-3m", "share_of_atoms": 0.133, "formation_energy_eV_per_atom": -0.121, "structure_is_by_analogy": true}], "energy_above_that_mixture_meV_per_atom": 14}, "notes_on_the_results": {"notes": ["The relaxed crystal is itself among the listed phases, one from Alexandria.", "The magnetic order is undecided, since the lowest states are too close to rank with confidence. DFT often gives a metal weak moments that the real one lacks, so this one's may not be real.", "In its magnetic order, a distortion strains the crystal by up to 1.0% and shifts atoms by up to 0.01 Å, which is averaged out in the structure that is given."]}, "run_times": {"relaxation_and_ground_state": ["The learned potential PET-OMat, first guess at the structure, which DFT may not use (9 atoms): 8 s on 4 vCPUs (AMD EPYC).", "r²SCAN single point, 23 runs: from 8 s (9 atoms, 81 k-points, spin-polarised) to 41 s (9 atoms, 375 k-points, spin-polarised, light settings) on 4 vCPUs (AMD EPYC), summing to 11 min.", "r²SCAN single point, 14 runs (spin-polarised): from 11 s (9 atoms, 375 k-points, light settings) to 78 s (18 atoms, 384 k-points) on 16 vCPUs (AMD EPYC), summing to 5.3 min.", "r²SCAN relaxation, 6 runs: from 7 s (9 atoms, 768 k-points, 4 steps) to 1.8 min (18 atoms, 168 k-points, spin-polarised, 9 steps) on 16 vCPUs, summing to 2.8 min.", "r²SCAN single point with band energies (18 atoms, 384 k-points, bands at 266 k-points, spin-polarised): 2.8 min on 16 vCPUs (AMD EPYC).", "Together these used 3.6 vCPU-hours."]}}